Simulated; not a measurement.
{"formula": "La2ZnGa3", "space_group": "Fmmm", "property": "orbital make-up of the electronic states", "method": {"name": "r²SCAN, with Löwdin's projections of the states", "program": "our DFT code", "known_error": "In our tests on 61 crystals, our DFT code and VASP agreed within 0.05 eV on a centre and 1 point on a share nine times in ten, but another choice of orbitals often changes a share by 10 to 60% of itself, and typically moves a centre by 0.1 eV, or by 0.3 for an early metal's d and 0.7 for a metal's p."}, "notes": ["Our DFT code projects the states on free atoms' orbitals, made orthogonal by Löwdin's method, and our own script averages over energy, so counts and shares are approximate.", "A shell's centre is the mean energy of the middle 80% of its filled states, over all its element's atoms, and its marks are the means around their 10% and 90% points. Its count includes its share of the bonds, so a formally empty shell has one too.", "In our tests against measurement (in arXiv:1505.05245 and arXiv:2007.11150), r²SCAN put the d states of Zn and Cd 1.6 to 3.2 eV too high.", "Energies are from the Fermi level, and states are counted down to −12 eV, or −17 for La 5d, Zn 3d, Ga 4s and Ga 4p. A shell may have gaps between its marks, so its centre is a mean and needn't be a level. Weight in a distant band can pull a mark far out, and the centre too.", "Densities of states are of both spins, and are converged to about 5%, except beside narrow peaks and in dips. Those at the Fermi level are averaged over about 0.1 eV, so beside a steep edge they take in its tail.", "The rest of the states lies in shells that aren't named, such as most elements' outer s, or in no orbital, as between the atoms. Most metals' empty p shells aren't projected on, so their neighbours' counts and shares take in part of that weight.", "The d shell of La is wide enough to take in part of the neighbours' states, so its weight in the filled states and at the Fermi level can be too high.", "The f shell of La is empty in the free atom, so its count is mixed in from other states, and its weight in the filled states and at the Fermi level depends much on the projection."], "caution": "The crystal's structure or ground state is in some doubt; see the notes after the results.", "structure": {"cell": {"a": 8.858, "b": 8.661, "c": 14.965}, "sites": [["La", "8f", 0.25, 0.25, 0.25], ["La", "8g", 0.2487, 0, 0], ["Zn", "8i", 0, 0, 0.3332], ["Ga", "8i", 0, 0, 0.1669], ["Ga", "16m", 0, 0.2494, 0.4165]], "relaxed_in": "r²SCAN", "starting_structure": "a guess, made by putting other elements into a known structure and scaling its cell"}, "values": {"filled_shells": {"La 5d": {"electrons_per_atom": 2.1, "centre_eV": -1.66, "lower_mark_eV": -6.3, "upper_mark_eV": -0.2}, "La 4f": {"electrons_per_atom": 0.1, "centre_eV": -1.26, "lower_mark_eV": -4.6, "upper_mark_eV": -0.2}, "Zn 3d": {"electrons_per_atom": 9.9, "centre_eV": -7.2, "lower_mark_eV": -7.5, "upper_mark_eV": -6.9}, "Ga 4s": {"electrons_per_atom": 1.1, "centre_eV": -6.31, "lower_mark_eV": -8.2, "upper_mark_eV": -2.8}, "Ga 4p": {"electrons_per_atom": 2.4, "centre_eV": -1.94, "lower_mark_eV": -6.1, "upper_mark_eV": -0.3}}, "states_at_the_fermi_level_per_eV_per_atom": 0.55, "mean_states_per_eV_per_atom_in_ranges_from_the_fermi_level": {"−1.5 to 0 eV": 0.77, "−0.3 to 0 eV": 0.84, "0 to 0.3 eV": 0.56, "0 to 1.5 eV": 0.36}, "shares_at_the_fermi_level_percent": {"La 5d": 56, "Ga 4p": 32, "La 4f": 4, "Ga 4s": 1, "the rest": 7}, "states_at_the_fermi_level_per_eV_per_atom_of_its_element": {"La 5d": 0.93, "La 4f": 0.065, "Zn 3d": 0.014, "Ga 4s": 0.01, "Ga 4p": 0.35}}, "ground_state": {"method": "r²SCAN", "program": "our DFT code", "energy_above_hull_meV_per_atom": 17, "magnetic_order": "ferromagnetic"}, "notes_on_the_results": {"notes": ["Within 1.5 eV of the Fermi level the density of states, per eV and atom and averaged over about 0.1 eV, is highest (1.19) at −0.60 eV. It stays above half of that from −0.93 to −0.03 eV. Within 1.5 eV of the Fermi level it is lowest (0.12) at +1.20 eV.", "The remaining notes are on the crystal's structure and ground state.", "The crystal's relaxation moved far from the starting structure.", "DFT often gives a metal weak moments that the real one lacks, so this one's may not be real."]}, "run_times": {"this_property": ["Our DFT code, r²SCAN single point with density of states (12 atoms, 6×6×6 k-mesh, 12×12×12 k-mesh for the density of states, spin-polarised): 3.7 min on 16 vCPUs (Intel Xeon)."]}}